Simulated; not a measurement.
{"conductor": "RuAl (CsCl type)", "boundary": "Σ29 (423)[11-2] symmetric tilt boundary", "disorientation_deg": 46.4, "series": ["The resistance of grain boundaries in RuAl (CsCl type): symmetric tilt about [11-2]", "The resistance of the Σ29 (423)[11-2] symmetric tilt boundary in cubic conductors"], "method": "Landauer transmission at zero bias between two semi-infinite perfect crystals, from plane-wave PAW DFT in our DFT code, in r²SCAN, PBEsol and LAK (the meta-GGA of Lebeda, Aschebrock and Kümmel), all on one structure. The junction's potential comes from a slab of 175 atoms, with about 15 Å or more of each crystal, k-points that span 38 Å or more, a Gaussian smearing of 0.1 eV and no search for lower electronic states. The program then solved that slab again with Fermi–Dirac occupations at 300 K, on k-points that it chose for an error of 1% in the resistance (62 inequivalent ones in r²SCAN, where the table of runs counts the first run's). Each crystal's potential comes from a bulk run of its own. The plane waves fade out smoothly around 450 eV in r²SCAN, 360 eV in PBEsol and 570 eV in LAK. The conductance per area, G, is averaged over the electrons' energies at 300 K, with the atoms at rest, and is summed over 421 inequivalent k-points in r²SCAN, which the program refined. With G₁ and G₂ the perfect crystals' ballistic conductances, the specific resistance is 1/G − (1/G₁ + 1/G₂)/2, a formula that takes the arriving electrons' directions to be randomised. 1 fΩ m² is 10⁻¹⁵ Ω m².", "structure_found_by": "The clean boundary is flat, ordered and at 0 K. 399 trials on interatomic potentials, ranked by the learned potential PET-MAD, proposed its forms, at the crystal's own composition. r²SCAN relaxed the best in a periodic bicrystal, whose boundaries are about 12 Å apart, and this is the lowest that ended soundly, or the simplest that ties with it. It was then set between two perfect crystals at r²SCAN's lattice, which were held at the offset of that bicrystal's grains, and r²SCAN relaxed the 19 Å between them again, in a slab with about 7 Å or more of each.", "tests": "On 15 ordered grain boundaries in 11 conductors, 25 Å of each crystal in the slab changed the resistance by at most 0.5%. Relaxing a region about 10 Å thicker around each of those boundaries changed its resistance by at most 2%. As a second code, SIESTA with TBtrans repeated 200 of our smaller ordered boundaries in PBEsol, on the same structures and by the same formula. Of those, 95 had a guest, and 183 were drawn at random. It gave no result on 2 more. Our DFT code's whole resistance differed from SIESTA's by a median 1.3%, and by at most 20%.", "lab_check": "We found no usable measurement of the resistance of a boundary or fault in such a compound. On elemental metals' clean boundaries this method missed its lab check, as in earlier studies, since real polycrystals resisted up to several times as much.", "results": {"r²SCAN": {"specific_resistance_fOhm_m2": 1.07, "conductance_per_fOhm_m2": 0.5561, "perfect_crystal's_ballistic_conductance_per_fOhm_m2": 1.38, "percent_of_channels_reflected": 59.7, "program's_estimate_of_the_k_sum's_error_in_the_conductance_percent": 0.8}, "PBEsol": {"specific_resistance_fOhm_m2": 1.01, "conductance_per_fOhm_m2": 0.5761, "perfect_crystal's_ballistic_conductance_per_fOhm_m2": 1.38, "percent_of_channels_reflected": 58.2, "program's_estimate_of_the_k_sum's_error_in_the_conductance_percent": 0.8}, "LAK": {"specific_resistance_fOhm_m2": 1.15, "conductance_per_fOhm_m2": 0.5311, "perfect_crystal's_ballistic_conductance_per_fOhm_m2": 1.37, "percent_of_channels_reflected": 61.3, "program's_estimate_of_the_k_sum's_error_in_the_conductance_percent": 0.8}}, "range_across_methods_as_percent_of_their_mean": 13.4, "resistivity_that_one_such_boundary_across_a_line_every_10_nm_would_add_uOhm_cm": {"r²SCAN": 10.7, "PBEsol": 10.1, "LAK": 11.5}, "copper_calculated_likewise": {"boundary": "Σ5 (210)[001] symmetric tilt boundary", "specific_resistance_fOhm_m2": {"r²SCAN": 0.142, "PBEsol": 0.14, "LAK": 0.146}, "this_boundary's_over_that": {"r²SCAN": 7.5, "PBEsol": 7.2, "LAK": 7.9}}, "the_boundary": {"about": "In r²SCAN, for the clean boundary in the periodic bicrystal. A bond joins unlike atoms within 3.23 Å. An atom is disturbed if its neighbours lie, as a root mean square, over a tenth of the shortest bond from their places in either grain.", "lattice_constants_A": [2.983, 2.983, 2.983], "energy_J_m2": 1.526, "excess_volume_A3_per_A2": 0.27, "repeat's_area_A2": 47.9, "the_boundary's_plane_is": "a mirror", "disturbed_atoms_per_nm2": 39.6, "net_bonds_missing_per_nm2": 8.3, "shortest_distances_A": {"bicrystal": {"Al–Al": 2.69, "Al–Ru": 2.32, "Ru–Ru": 2.46}, "bulk": {"Al–Al": 2.98, "Al–Ru": 2.58, "Ru–Ru": 2.98}}}, "its_electrons": {"method": "r²SCAN", "percent_reflected_at_0.15_eV_below_the_Fermi_level_at_it_and_0.15_eV_above": [60, 60, 59], "least_and_most_Bader_charge_e": {"between_the_crystals": {"Ru": [-2.43, -1.47], "Al": [1.81, 2.12]}, "in_the_lower_crystal": {"Al": 2.11, "Ru": -2.13}}}, "structure": {"repeat_in_the_plane_A": [[7.3069, 0.0, 0.0], [1.2178, 6.5581, 0.0]], "lower_crystal": {"fills_the_heights_below_A": 3.044, "vectors_A": [[-1.2178, -6.5581, 0.0], [7.3069, 0.0, 0.0], [-3.6535, -2.0353, 0.5539]], "atoms_A": [["Ru", 3.653, -0.678, 3.736], ["Al", 3.653, 0.0, 6.229]]}, "atoms_between_A": [["Ru", 7.302, 1.359, 3.186], ["Al", 6.09, 3.618, 3.465], ["Ru", 4.877, 5.878, 3.726], ["Al", 2.436, 1.572, 3.991], ["Ru", 1.216, 3.844, 4.306], ["Al", 7.305, 6.111, 4.584], ["Ru", 4.871, 1.807, 4.845], ["Al", 3.67, 4.077, 5.12], ["Ru", 2.429, 6.317, 5.388], ["Al", 7.296, 2.025, 5.691], ["Ru", 6.109, 4.298, 5.963], ["Al", 3.656, -0.016, 6.208], ["Ru", 2.433, 2.257, 6.449], ["Al", 1.216, 4.531, 6.851], ["Ru", 6.091, 0.223, 7.101], ["Al", 4.879, 2.511, 7.346], ["Ru", 3.662, 4.742, 7.611], ["Al", 1.219, 0.431, 7.839], ["Ru", 7.279, 2.712, 8.195], ["Al", 6.109, 4.964, 8.489], ["Ru", 3.691, 0.691, 8.666], ["Al", 2.425, 2.875, 8.852], ["Ru", 1.219, 5.196, 9.497], ["Al", 6.039, 0.935, 9.633], ["Ru", 4.828, 3.191, 9.927], ["Al", 3.797, 5.526, 9.999], ["Ru", 1.17, 1.102, 10.274], ["Al", 7.175, 3.339, 10.709], ["Al", 3.641, 1.356, 11.096], ["Ru", 6.153, 5.71, 11.102], ["Ru", 2.416, 3.78, 11.226], ["Al", 1.285, 1.866, 12.457], ["Al", 4.932, 3.855, 12.457], ["Al", 1.092, 5.886, 12.457], ["Ru", 3.642, 6.049, 12.457], ["Ru", 6.012, 1.57, 12.457], ["Ru", 2.416, 3.78, 13.689], ["Ru", 6.153, 5.71, 13.813], ["Al", 3.641, 1.356, 13.819], ["Al", 7.175, 3.339, 14.206], ["Ru", 1.17, 1.102, 14.641], ["Al", 3.797, 5.526, 14.916], ["Ru", 4.828, 3.191, 14.988], ["Al", 6.039, 0.935, 15.282], ["Ru", 1.219, 5.196, 15.418], ["Al", 2.425, 2.875, 16.063], ["Ru", 3.691, 0.691, 16.249], ["Al", 6.109, 4.964, 16.426], ["Ru", 7.279, 2.712, 16.72], ["Al", 1.219, 0.431, 17.075], ["Ru", 3.662, 4.742, 17.304], ["Al", 4.879, 2.511, 17.569], ["Ru", 6.091, 0.223, 17.814], ["Al", 1.216, 4.531, 18.064], ["Ru", 2.433, 2.257, 18.466], ["Al", 3.656, -0.016, 18.707], ["Ru", 6.109, 4.298, 18.952], ["Al", 7.296, 2.025, 19.224], ["Ru", 2.429, 6.317, 19.527], ["Al", 3.67, 4.077, 19.795], ["Ru", 4.871, 1.807, 20.07], ["Al", 7.305, 6.111, 20.331], ["Ru", 1.216, 3.844, 20.609], ["Al", 2.436, 1.572, 20.924], ["Ru", 4.877, 5.878, 21.189], ["Al", 6.09, 3.618, 21.45], ["Ru", 7.302, 1.359, 21.729]], "upper_crystal": {"fills_the_heights_above_A": 21.871, "vectors_A": [[1.2178, 6.5581, 0.0], [-7.3069, 0.0, 0.0], [3.6535, 2.0353, 0.5539]], "atoms_A": [["Ru", 3.653, 0.678, 16.193], ["Al", 3.653, 0.0, 18.686]]}}, "run_times": ["r²SCAN relaxation between two leads, in our DFT code (117 atoms): 16 s on one H200.", "r²SCAN transmission in our DFT code (175 atoms): 258 s on one H200.", "PBEsol transmission in our DFT code (175 atoms): 210 s on one H200.", "LAK transmission in our DFT code (175 atoms): 320 s on one H200."]}